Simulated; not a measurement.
{"formula": "Ba2AsSe3Br", "space_group": "Pnma", "property": "point defect", "of": {"defect": "Ba vacancy", "site": ["Ba", "4c", 0.1291, 0.25, 0.1421]}, "method": {"name": "r²SCAN+rVV10 supercell at one k-point, searched from several starting structures in PBEsol, corrected for its size, and set against HSE06's band edges", "program": "VASP 6.6.1, with our DFT code for the band edges and the permittivity, and pydefect 0.10.1 for the correction"}, "notes": ["Charges from +2 to −2 were calculated, in a supercell of 56 atoms whose images lie 12.3 Å apart. There, at one mean-value k-point, away from Γ, VASP relaxed 41 defect structures with PBEsol, and then, with r²SCAN+rVV10, the best at each charge that the defect held. A relaxation stops, often at its first step in the second functional, once it is predicted to gain under 4 meV more in the first or 8 meV in the second, and that gain is counted. One that runs out of steps may have up to 50 meV left. The size correction (after Kumagai and Oba) uses a static permittivity of 9 to 25 by axis. Of two sites it is on the one that is lowest at a charge of −2, by 0.06 eV in PBEsol. Its other charges were started only there, and on another site its levels may differ.", "Only the nearest neighbours are listed, so longer bonds may be left out.", "The remaining notes are on the crystal's structure and ground state.", "The gap in r²SCAN+rVV10 is typically 20 to 30% too narrow, by our tests."], "caution": "Some of these results are doubtful; see the notes after them.", "values": {"stable_charges": null, "transition_levels": null, "formation_energy_with_fermi_level_at_valence_band_top_eV": null, "formation_energy_with_fermi_level_in_mid_gap_eV": null}, "structure": {"cell": {"a": 12.281, "b": 7.091, "c": 9.993}, "sites": [["Ba", "4c", 0.1291, 0.25, 0.1421], ["Ba", "4c", 0.1592, 0.25, 0.6901], ["As", "4c", 0.4117, 0.25, 0.9715], ["Se", "4c", 0.395, 0.25, 0.2089], ["Se", "8d", 0.209, 0.0017, 0.4175], ["Br", "4c", 0.4479, 0.25, 0.6081]], "relaxed_in": "r²SCAN+rVV10", "starting_structure": "a calculated one from the Open Quantum Materials Database"}, "ground_state": {"method": "r²SCAN+rVV10", "program": "our DFT code", "energy_above_hull_meV_per_atom": 0, "magnetic_order": "none"}, "notes_on_the_results": {"notes": ["The band edges are HSE06's, by our DFT code, 2.6 eV apart. Aligned by the mean electrostatic potential, HSE06's valence-band top lies 0.31 eV below r²SCAN+rVV10's, and its conduction-band bottom 0.24 eV above r²SCAN+rVV10's, whose gap is 2.04 eV with the supercell's settings. Unless it is said below, a deep level stays put while those edges move, so its depth changes by that edge's shift.", "The defect's levels aren't settled, since at a charge of +2 the whole cell rearranged. Started from the same rearrangement, the perfect supercell gains nothing that matters in PBEsol, so the rearrangement is the defect's own, and reaches too far for this cell.", "The study goes on without counting those runs of the defect, so none of the numbers below is settled. As the Fermi level rises through the gap, the defect's charge goes from +2 to 0, then −1, then −2. (+2/0) isn't settled: at a charge of +1, its electron might trap itself in so polar a crystal, and no distortion that would trap it was calculated. Whatever that state's energy, the charges +2 and 0 cross 0.02 eV above the valence-band top and 2.57 eV below the conduction-band bottom. The charge of 0 may not be stable at all, since the state at a charge of +1 may lie lower. (0/−1) lies 0.67 eV above the valence-band top and 1.92 eV below the conduction-band bottom. (−1/−2) lies 0.74 eV above the valence-band top and 1.86 eV below the conduction-band bottom: its hole traps itself on a pair of Se that were 3.58 Å apart, though it is at the point of spreading. That comes from the closed shell's own orbital, counted from the band edge, which avoids the self-interaction that spreads such a carrier. This level moves with that edge, so HSE06's shift is no part of its depth. In our tests a carrier that spreads this far over its neighbours came out 0.2 to 0.3 eV too deep in a cell of the usual size.", "At a charge of −2, its 6 nearest Se (at first 3.24 to 3.49 Å away) move by up to 0.2 Å outwards and 0.1 Å inwards, its 3 nearest Br (at first 3.35 to 3.69 Å away) move about 0.25 Å outwards, and its nearest As (at first 3.87 Å away) moves about 0.1 Å outwards. At a charge of 0, one Se atom nearby moves 1.1 Å, and then has 1 Se at 2.35 Å and 1 As at 2.49 Å, while one other Se atom moves 1.0 Å. At a charge of +2, one Se atom nearby moves 1.1 Å, and then has 1 Se at 2.35 Å and 1 As at 2.49 Å, while 2 other Se atoms move 0.6 to 1.0 Å, and 4 atoms have between them formed 2 Se–Se bonds of 2.35 to 2.44 Å. At a charge of −1 the defect has the trapped hole. It is shared by two Se, which close from 3.58 to 3.35 Å and hold 34% and 26% of its orbital.", "Formation energy, not settled: 0.32 eV with the Fermi level in mid-gap (1.46 eV at the valence-band top and −2.27 eV at the conduction-band bottom), under the conditions of growth that favour the defect most, with a chemical potential, counted from the element at 0 K, of −4.87 eV for Ba, in equilibrium with solid BaBr₂ from the Materials Project, solid Ba₂As₂Se₅ from the Materials Project and solid BaSe₃ from the Materials Project. Under the conditions that favour it least, it costs 0.61 eV more. Where the energy is below zero, the defect would form until it had moved the Fermi level.", "At a charge of −1 the defect can capture an electron from the conduction-band bottom, which frees 1.86 eV. Its luminescence isn't settled, since its levels aren't, so these numbers are only for information. The atoms then move, by 3.8 amu^½ Å in mass-weighted distance, and give 0.45 eV to phonons, so the emission peaks at 1.41 eV. Of that relaxation, 0.17 eV is the correction for the cell's size, mostly for the ions' polarisation beyond it. The motion and its forces are only those within the cell. By the forces that set off that motion, the phonons' mean energy is 19 meV, and so the Huang–Rhys factor is 24. That makes the band 0.22 eV wide at half its height in the cold, and 0.37 eV at 300 K. The two states' parabolas cross 1.1 eV up, which is the classical barrier to capture without light. Any error in HSE06's gap passes into these energies.", "At a charge of +2 at least one starting structure didn't settle, or rearranged the whole cell, and is left out. At a charge of 0 or above, the vacancy's holes can bond the anions around it in many ways. So further starting structures brought those anions together, or moved one towards the empty site. The most promising new structures, if any, were also relaxed in r²SCAN+rVV10, and count where it finds them clearly lower. A still lower one isn't ruled out.", "These further numbers aren't settled. Another state at a charge of +2 isn't counted, since the whole cell rearranged. If it is counted, then by r²SCAN+rVV10's own states, at +2, 0, −1 and −2, without the trapped one, (+2/0) lies 0.29 eV above the valence-band top. With a calculated band mass of 0.63 free-electron masses, a hydrogen-like model would bind the electron at a charge of +1 by roughly 0.19 eV."], "on_the_method": {"known_error": "This sort of defect wasn't checked systematically, but donors' levels deeper than 0.1 eV were 0.4 eV from measured ones on average, and anion vacancies' 0.6 eV; formation energies were 0.5 eV off for Schottky and Frenkel pairs, nearly all in halides, and a like calculation of neutral oxygen vacancies was 0.8 eV off."}}, "run_times": {"this_property": ["Our DFT code, r²SCAN single point (28 atoms, 12 k-points): 19 s on 4 vCPUs (Intel Xeon).", "Our DFT code, r²SCAN single point (28 atoms, 54 k-points): 11 s on 16 vCPUs (AMD EPYC).", "Our DFT code, r²SCAN single point with band energies, 3 runs (28 atoms): from 14 s (24 k-points, bands at 4 k-points) to 52 s (12 k-points, bands at 49 k-points) on 16 vCPUs (Intel Xeon), summing to 99 s.", "Our DFT code, HSE06 single point with band energies (28 atoms, 12 k-points, bands at 3 k-points): 6.1 min on 32 vCPUs (Intel Xeon).", "Our DFT code, r²SCAN DFPT Γ-point phonons, permittivity and Born charges with their ground state (28 atoms, 24 k-points, 72-point k-mesh for the density and further k-points of its own for the field's response): 9.6 min on 16 vCPUs (Intel Xeon).", "Our DFT code, r²SCAN DFPT Γ-point phonons with their ground state (28 atoms, 72 k-points): 7.7 min on 16 vCPUs (Intel Xeon).", "pydefect, finite-size charge corrections, 32 runs: 2 to 9 s each on 4 vCPUs, summing to 1.7 min.", "Its runs, timed or not, include those on the perfect crystal, and any on an element, but not those behind its hull of competing phases."]}}